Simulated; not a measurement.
{"formula": "Sr4Ga(CN2)N3", "space_group": "P2_1/c", "property": "electric field gradients and quadrupole couplings", "method": {"name": "r²SCAN", "program": "dft", "known_error": "In our tests on 74 crystals, 83 quadrupole couplings of various elements lay typically 10% from the measured ones, and within 25% four times in five, though small ones can be far off."}, "notes": ["The gradients are for atoms at rest. Vzz is the tensor's principal value of largest size. A coupling is the size of eQVzz/h, for the isotope's tabulated quadrupole moment Q (Stone, IAEA, INDC(NDS)-0833, 2021). A site's number counts its element's sites in the structure's order.", "The remaining notes are on the crystal's structure and ground state.", "The gap in r²SCAN is typically 20 to 30% too narrow, by our tests."], "caution": "Some of these results are doubtful; see the notes after them.", "structure": {"cell": {"a": 13.493, "b": 7.43, "c": 7.439, "beta": 97.99}, "sites": [["Sr", "4e", 0.0189, 0.2487, 0.4943], ["Sr", "4e", 0.1799, 0.5286, 0.7834], ["Sr", "4e", 0.3293, 0.1562, 0.6666], ["Sr", "4e", 0.3541, 0.6795, 0.5156], ["Ga", "4e", 0.1445, 0.5165, 0.2911], ["C", "4e", 0.4536, 0.0527, 0.2956], ["N", "4e", 0.0039, 0.5052, 0.2568], ["N", "4e", 0.2186, 0.6538, 0.1414], ["N", "4e", 0.2226, 0.1406, 0.9571], ["N", "4e", 0.3773, 0.0048, 0.3564], ["N", "4e", 0.4757, 0.6055, 0.2775]], "relaxed_in": "r²SCAN", "starting_structure": "a measured one from the Crystallography Open Database"}, "values": {"sites": {"Sr1": {"Vzz_1e21_V_per_m2": 15.4, "asymmetry": 0.08, "isotope": "87Sr", "quadrupole_coupling_size_MHz": 113, "highest_NQR_line_MHz": 18.9}, "Sr2": {"Vzz_1e21_V_per_m2": -5.57, "asymmetry": 0.43, "isotope": "87Sr", "quadrupole_coupling_size_MHz": 41.1, "highest_NQR_line_MHz": 6.75}, "Sr3": {"Vzz_1e21_V_per_m2": 4.94, "asymmetry": 0.86, "isotope": "87Sr", "quadrupole_coupling_size_MHz": 36.4, "highest_NQR_line_MHz": 5.69}, "Sr4": {"Vzz_1e21_V_per_m2": -8.02, "asymmetry": 0.52, "isotope": "87Sr", "quadrupole_coupling_size_MHz": 59.2, "highest_NQR_line_MHz": 9.64}, "Ga": {"Vzz_1e21_V_per_m2": 21.5, "asymmetry": 0.13, "Vzz_axis": "at 87° to its shortest bond (to N)", "isotope": "69Ga", "quadrupole_coupling_size_MHz": 89.0, "highest_NQR_line_MHz": 44.6}, "C": {"Vzz_1e21_V_per_m2": -3.88, "asymmetry": 0.04}, "N1": {"Vzz_1e21_V_per_m2": 3.81, "asymmetry": 0.93, "isotope": "14N", "quadrupole_coupling_size_MHz": 1.88, "highest_NQR_line_MHz": 1.85}, "N2": {"Vzz_1e21_V_per_m2": -1.71, "asymmetry": 0.92, "isotope": "14N", "quadrupole_coupling_size_MHz": 0.845, "highest_NQR_line_MHz": 0.829}, "N3": {"Vzz_1e21_V_per_m2": -1.86, "asymmetry": 0.2, "isotope": "14N", "quadrupole_coupling_size_MHz": 0.92, "highest_NQR_line_MHz": 0.737}, "N4": {"Vzz_1e21_V_per_m2": 1.45, "asymmetry": 0.28, "isotope": "14N", "quadrupole_coupling_size_MHz": 0.719, "highest_NQR_line_MHz": 0.589}, "N5": {"Vzz_1e21_V_per_m2": -0.65, "asymmetry": 0.73, "isotope": "14N", "quadrupole_coupling_size_MHz": 0.32, "highest_NQR_line_MHz": 0.298}}}, "ground_state": {"method": "r²SCAN", "program": "dft", "energy_above_hull_meV_per_atom": 0, "magnetic_order": "none"}, "notes_on_the_results": {"notes": ["Among the atoms of Ga, Vzz lies along 2 different directions.", "By Löwdin's projections, Ga's p orbital along the axis of Vzz holds 0.52 electrons, and the two across it 0.57 each on average. These counts move charge from anions to cations, so they compare only between sites with like neighbours, and to about 0.03 electron. In our tests an imbalance of under 0.2 electron followed the gradient poorly.", "Where the asymmetry is near 1, Vzz's sign and axis say little."]}, "run_times": {"this_property": ["r²SCAN single point with electric field gradients (44 atoms, 60 k-points): 22 s on 16 vCPUs (AMD EPYC).", "r²SCAN single point (44 atoms, 60 k-points): 42 s on 16 vCPUs (Intel Xeon).", "Together these used 17 vCPU-minutes."]}}